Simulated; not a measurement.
{"formula": "NaB3H8", "space_group": "Pmn2_1", "property": "spontaneous polarisation and its reversal", "method": {"name": "r²SCAN+rVV10, by the Berry phase along a path from a relaxed non-polar structure, at 0 K", "program": "The DFT code, with our own scripts for that structure, the path, the branch and the barrier", "known_error": "No measurement tests this route's polarisation, but those of 22 ferroelectric phases were typically 28% from the measured ones in our tests."}, "notes": ["The polarisation by this route is the change from the reference, a non-polar structure halfway to the reversed crystal, on the one branch that the Berry phase follows over 11 points of a path from there to the crystal, which are interpolated and not relaxed. It is the charge that this route carries, and one that moves other atoms, or turns whole molecules, can give another size or the opposite sign.", "The reference was relaxed with its symmetry held, and is given with its own axes, origin and order of sites.", "The shifts of the crystal's sites run from the reference to the crystal, and are measured from the mean of the H atoms.", "The reference is the top of the path. Another route could be easier.", "Of three far references that were found, DFT was given only the two that a learned potential, PET-OMat, chose after relaxing each itself. No value here is the potential's.", "References were sought only in the crystal's primitive cell. An antipolar order that needs a larger cell wasn't tried, and could lie far lower, even below the crystal.", "The remaining notes are on the crystal's structure and ground state.", "The gap in r²SCAN+rVV10 is typically 20 to 30% too narrow, by our tests."], "caution": "Some of these results are doubtful; see the notes after them.", "structure": {"cell": {"a": 7.587, "b": 5.768, "c": 4.394}, "sites": [["Na", "2a", 0, 0.0698, 0], ["B", "2a", 0, 0.496, 0.3828], ["B", "4b", 0.117, 0.7478, 0.5036], ["H", "2a", 0, 0.3206, 0.5338], ["H", "2a", 0, 0.4669, 0.1116], ["H", "4b", 0.1747, 0.7689, 0.7575], ["H", "4b", 0.1806, 0.5525, 0.4315], ["H", "4b", 0.1845, 0.8719, 0.3156]], "relaxed_in": "r²SCAN+rVV10", "starting_structure": "a measured one from the Crystallography Open Database"}, "values": {"spontaneous_polarisation_μC_per_cm2": null, "switching_barrier_upper_bound_meV_per_atom": 186, "polar_well_depth_upper_bound_meV_per_atom": 186, "ideal_switching_field_upper_bound_MV_per_cm": null, "polarisation_by_this_route_μC_per_cm2": 35.1, "its_components_along_the_axes_μC_per_cm2": {"c": -35.1}, "quanta_between_branches_μC_per_cm2": {"c": 36.6}, "shifts_along_the_polarisation_Å": {"Na": 0.08, "B1": 0.6, "B2": 0.07, "H1": -0.06, "H2": -0.41, "H3": 0.09, "H4": 0.39, "H5": -0.24}, "reference_band_gap_eV": 1.53, "reference_energy_above_the_crystal_meV_per_atom": 186, "reference_structure": {"space_group": "Pmmn", "origin_choice": 2, "cell": {"a": 3.892, "b": 7.657, "c": 5.838}, "sites": [["Na", "2a", 0.25, 0.25, 0.0902], ["B", "2b", 0.25, 0.75, 0.509], ["B", "4e", 0.25, 0.6336, 0.2514], ["H", "2a", 0.25, 0.25, 0.4778], ["H", "2b", 0.25, 0.75, 0.7133], ["H", "4e", 0.25, 0.5738, 0.4581], ["H", "8g", 0.0091, 0.0678, 0.8173]]}}, "ground_state": {"method": "r²SCAN+rVV10", "program": "dft", "energy_above_hull_meV_per_atom": 56, "magnetic_order": "none"}, "notes_on_the_results": {"notes": ["The polarisation is given as this route's and not as the crystal's, since the route breaks covalent bonds of B, and so doesn't show that a field could reverse the crystal.", "No switching field is given, since the polarisation, as interpolated over 8 even steps, grows only slowly along part of the path, or falls there.", "The path has a gap at every point that was calculated.", "Another reference, in space group Pmmn, lies 367 meV per atom above the crystal. It gives no polarisation, since it has no gap, or one under 0.15 eV, in r²SCAN+rVV10 (whose gaps are usually too narrow).", "The search went on to far references, which take a large shear, or a shift of over 1.2 Å for some atom or 0.56 Å as a root mean square. Their paths' values are printed only for comparison, since a real crystal may well not switch by so long a route.", "A far one, in space group C222_1, lies 414 meV per atom above the crystal. Its unrelaxed path's barrier is 414 meV per atom, and it carries 1.5 μC/cm².", "A far one, in space group Pmna, lies 501 meV per atom above the crystal. It gives no polarisation, since on the way to it the gap closes, or falls under 0.15 eV, in r²SCAN+rVV10 (whose gaps are usually too narrow).", "The remaining notes are on the crystal's structure and ground state.", "Its volume ends 8% smaller than in the measured structure from which it began, which is beyond the usual error."]}, "run_times": {"this_property": ["r²SCAN+rVV10 relaxation, 11 runs (24 atoms): from 6 s (200 k-points, 2 steps) to 21 s (48 k-points, 21 steps) on 16 vCPUs (AMD EPYC), summing to 2.1 min.", "r²SCAN+rVV10 single point (24 atoms, 540 k-points): 6 s on 16 vCPUs (AMD EPYC).", "r²SCAN+rVV10 single point with band energies, 9 runs (24 atoms): from 4 s (120 k-points, bands at 15 k-points) to 11 s (120 k-points, bands at 114 k-points) on 16 vCPUs (AMD EPYC), summing to 53 s.", "r²SCAN+rVV10 single point with band energies (24 atoms, 48 k-points, bands at 13 k-points): 7 s on 4 vCPUs (AMD EPYC).", "r²SCAN+rVV10 single point with Berry-phase polarisation, 28 runs (24 atoms): from 5 s (270 k-points) to 21 s (704 k-points) on 16 vCPUs (AMD EPYC), summing to 5.3 min.", "The learned potential PET-OMat, screening of polarisation-switching paths (24 atoms, 3 paths): 34 s on 4 vCPUs (AMD EPYC).", "r²SCAN+rVV10 single point with Berry-phase polarisation, stopped by an error, 2 runs (24 atoms, 576 k-points): 13 to 31 s each on 16 vCPUs (AMD EPYC).", "Together these used 2.5 vCPU-hours."]}}